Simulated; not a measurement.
{"formula": "Ba2FeAs2O6", "space_group": "C2/m", "property": "relaxed structure and formation energy", "method": {"name": "r²SCAN+U (U = 2.5 eV on Fe)", "program": "dft", "known_error": "On oxides and halides with a U in our tests, it missed measured formation enthalpies by 0.03 eV per atom and volumes by 1% on average. Its competing phases and elements may have used one too. Put on one zero, their energies agreed within 0.13 meV per atom in nine of ten, but about one magnetic run in fifty ended in another state."}, "notes": ["A learned potential took the relaxation's first steps, and DFT finished it. No distortion of lower symmetry was looked for, except any that an order of spins or orbitals brings, so the crystal may be unstable against one.", "The hull is built from a list of measured and predicted phases of these elements, in the same method. Most of those were relaxed by a learned potential and then loosely by DFT, which in a few left the potential's cell as it was.", "The energies of the metals with a U, and of O₂, F₂ and Cl₂, each have a shift that is fitted to measured formation enthalpies.", "A label such as O1 counts that element's sites, in the structure's order.", "The formation energy is relative to bcc Ba, Fe's fitted energy, black As (not its usual form) and O₂'s fitted energy.", "Our list of phases has no other structure of this formula, so none was compared.", "In our tests on oxides, the gap in r²SCAN with a U missed measured ones by 0.5 eV on average, and was about as often too wide as too narrow.", "r²SCAN+U can choose the wrong magnetic order, or give one to a crystal that really has none."], "caution": "Some of these results are doubtful; see the notes after them.", "values": {"formation_energy_eV_per_atom": -2.126, "energy_above_hull_meV_per_atom": 111, "band_gap_eV": 2.53, "gap_is_direct": false, "least_direct_gap_eV": 2.64, "density_g_per_cm3": 4.8, "volume_Å3_per_atom": 18.14, "magnetic_order": "ferromagnetic", "kind_of_order_is_decided_in_this_method": false, "net_moment_μB_per_formula_unit": 4.0, "dimensions_of_bonding": 3, "is_polar": false, "nearest_neighbours_Å": {"As–O": 1.76, "Fe–O": 2.05, "Ba–O": 2.85}, "neighbours": {"Ba": "9 O at 2.85 to 2.93 Å, 5 As (1 at 3.27, 3 at 3.44 and 1 at 3.69 Å) and 3 Fe (1 at 3.49 and 2 at 3.55 Å)", "Fe": "6 O (2 at 2.05 and 4 at 2.22 Å) [FeO₆ octahedron]", "As": "3 O (2 at 1.76 and 1 at 1.77 Å) and 5 Ba (1 at 3.27, 3 at 3.44 and 1 at 3.69 Å)", "O1": "1 As at 1.77 Å, 1 Fe at 2.05 Å (As–O–Fe 176°) and 3 Ba (1 at 2.86 and 2 at 2.93 Å)", "O2": "1 As at 1.76 Å, 1 Fe at 2.22 Å (As–O–Fe 175°) and 3 Ba (2 at 2.85 and 1 at 2.87 Å)"}, "lowest_mixture_of_other_formulas": [{"formula": "Ba3(AsO4)2", "space_group": "R-3m", "share_of_atoms": 0.591, "formation_energy_eV_per_atom": -2.615, "structure_is_from": "the Materials Project"}, {"formula": "BaFe2O4", "space_group": "Cmc2_1", "share_of_atoms": 0.318, "formation_energy_eV_per_atom": -2.172, "structure_is_from": "the Materials Project"}, {"formula": "As", "share_of_atoms": 0.091}], "energy_above_that_mixture_meV_per_atom": 111}, "structure": {"cell": {"a": 9.81, "b": 5.851, "c": 6.961, "beta": 92.38}, "sites": [["Ba", "4i", 0.3293, 0, 0.8286], ["Fe", "2a", 0, 0, 0], ["As", "4i", 0.3354, 0, 0.299], ["O", "4i", 0.1759, 0, 0.1693], ["O", "8j", 0.0888, 0.2728, 0.823]], "relaxed_in": "r²SCAN+U (U = 2.5 eV on Fe)", "before_relaxation": {"source": "a calculated one from the Alexandria database", "space_group": "C2/m", "cell": {"a": 9.96, "b": 5.935, "c": 6.988, "beta": 96.75}, "sites": [["Ba", "4i", 0.3203, 0, 0.8284], ["Fe", "2a", 0, 0, 0], ["As", "4i", 0.3519, 0, 0.3035], ["O", "4i", 0.1841, 0, 0.1735], ["O", "8j", 0.0796, 0.2721, 0.822]]}}, "notes_on_the_results": {"notes": ["Another state ties with parallel spins, which are shown by convention.", "The lowest orders that were compared lie within 1 meV per magnetic atom of each other, so in this method the crystal would order only below about 10 K, if at all, unless other pairs of spins couple more strongly.", "Through its 9 O, Ba shares faces with 3 Ba, 3 Fe and 1 As, edges with 3 As, and corners with 6 Ba. Through its 6 O, Fe shares faces with 6 Ba, and corners with 6 As. Through its 3 O, As shares a face with 1 Ba, edges with 3 Ba, and corners with 3 Fe.", "The strongest bonds, judged by their lengths, form a three-dimensional network, which would be layers without the Ba–As bonds of 3.69 Å or more.", "The magnetic order is undecided, since the lowest states are too close to rank with confidence.", "Occupations of the d shells' natural orbitals, out of 1 for each spin, with U = 2.5 eV on Fe: Fe, majority 1.00 × 3, 0.99, 0.98 and minority 0.98, 0.11, 0.06, 0.04 × 2.", "The electrons with a U may settle in several states, and this is the lowest that a search found in this cell.", "The band gap runs from the top of the valence bands at a point near k = (0.04, 0.58, −0.5) in the minority spin to the bottom of the conduction bands at the zone-boundary point k = (0, 0, 0.5) in the other. The least direct gap within one spin lies at a point near k = (0, 0.65, 0). Here k is in the reciprocal axes of the conventional cell."]}, "run_times": {"relaxation_and_ground_state": ["The learned potential PET-OMat, first guess at the structure, which DFT may not use (11 atoms): 6 s on 4 vCPUs (Intel Xeon).", "r²SCAN+U single point, 13 runs: from 8 s (11 atoms, 36 k-points, spin-polarised, light settings) to 22 s (11 atoms, 48 k-points, spin-polarised) on 4 vCPUs (AMD EPYC), summing to 3.0 min.", "r²SCAN+U single point, 5 runs (spin-polarised): from 10 s (22 atoms, 24 k-points, light settings) to 17 s (22 atoms, 96 k-points) on 16 vCPUs (AMD EPYC), summing to 63 s.", "r²SCAN+U search for the lowest filling of the orbitals, 2 runs (11 atoms, 18 k-points, spin-polarised, light settings): 10 to 30 s each on 4 vCPUs (AMD EPYC).", "r²SCAN+U relaxation (11 atoms, 48 k-points, spin-polarised, 6 steps): 18 s on 16 vCPUs (AMD EPYC).", "r²SCAN+U single point with band energies, 2 runs (11 atoms, 192 k-points, spin-polarised): 18 s (bands at 60 k-points) and 20 s (bands at 105 k-points) on 16 vCPUs (AMD EPYC).", "Together these used 47 vCPU-minutes."]}}